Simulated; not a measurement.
{"formula": "Cs2LiFe(CN)6", "space_group": "Fm-3m", "property": "infrared spectrum", "method": {"name": "r²SCAN, from the harmonic vibrations at Γ and the Born charges, with those charges from Berry phases, and with the electronic permittivity in HSE06", "program": "dft", "known_error": "In our tests of r²SCAN on 200 measured infrared and Raman lines of 41 crystals, half of the frequencies were within 1.6% and nine in ten within 7%, soft ones worst, but no intensity was compared with a measurement; none of those tests was on a magnet."}, "notes": ["In our tests HSE06's electronic permittivity was 5% below the measured one in MnO, and 7 to 25% below PBEsol+U's in four oxides.", "Only a few kinds of bond are examined in naming a mode's motion, so it may also stretch others.", "The magnetic order has less symmetry than the atoms, and the modes are averaged over its domains, so any splitting that it causes is left out.", "The lines are at their harmonic, transverse frequencies, and a negative one is imaginary. Stability away from Γ wasn't calculated. Intensities are areas, averaged over directions and for a mole of the formula as it's written. A relative one has the largest as 100, and is null where symmetry forbids the line. Only the main shares of the kinetic energy are given.", "The remaining notes are on the crystal's structure and ground state.", "r²SCAN can choose the wrong magnetic order, or give one to a crystal that really has none."], "caution": "Some of these results are doubtful; see the notes after them.", "structure": {"cell": {"a": 10.53}, "sites": [["Cs", "8c", 0.25, 0.25, 0.25], ["Li", "4a", 0, 0, 0], ["Fe", "4b", 0.5, 0.5, 0.5], ["C", "24e", 0.3189, 0, 0], ["N", "24e", 0.2084, 0, 0]], "relaxed_in": "r²SCAN", "starting_structure": "a measured one from the Crystallography Open Database"}, "values": {"infrared_active_lines": 6, "strongest_line_cm-1": 322, "its_intensity_km_per_mol": 901, "total_intensity_km_per_mol": 1986, "highest_polar_longitudinal_frequency_cm-1": 2173, "lines": [{"frequency_cm-1": -33, "symmetry": "T1g", "relative_intensity": null, "raman_active": false, "kinetic_energy": "N 76%, C 24%", "motion": "shifts CN groups"}, {"frequency_cm-1": 35, "symmetry": "T2g", "relative_intensity": null, "raman_active": true, "kinetic_energy": "Cs 100%"}, {"frequency_cm-1": 41, "symmetry": "T1u", "relative_intensity": 20, "raman_active": false, "kinetic_energy": "Cs 45%, N 23%, C 17%"}, {"frequency_cm-1": 130, "symmetry": "T2u", "relative_intensity": null, "raman_active": false, "kinetic_energy": "N 86%", "motion": "shifts CN groups"}, {"frequency_cm-1": 177, "symmetry": "T1u", "relative_intensity": 2, "raman_active": false, "kinetic_energy": "N 66%, Fe 23%"}, {"frequency_cm-1": 194, "symmetry": "T2g", "relative_intensity": null, "raman_active": true, "kinetic_energy": "N 87%", "motion": "shifts CN groups"}, {"frequency_cm-1": 322, "symmetry": "T1u", "relative_intensity": 100, "raman_active": false, "kinetic_energy": "Li 87%"}, {"frequency_cm-1": 326, "symmetry": "T1g", "relative_intensity": null, "raman_active": false, "kinetic_energy": "C 76%, N 24%", "motion": "turns CN groups"}, {"frequency_cm-1": 411, "symmetry": "Eg", "relative_intensity": null, "raman_active": true, "kinetic_energy": "N 56%, C 44%", "motion": "shifts CN groups"}, {"frequency_cm-1": 426, "symmetry": "T1u", "relative_intensity": 49, "raman_active": false, "kinetic_energy": "C 56%, N 31%"}, {"frequency_cm-1": 431, "symmetry": "A1g", "relative_intensity": null, "raman_active": true, "kinetic_energy": "N 56%, C 44%", "motion": "shifts CN groups"}, {"frequency_cm-1": 437, "symmetry": "T2u", "relative_intensity": null, "raman_active": false, "kinetic_energy": "C 86%", "motion": "turns CN groups"}, {"frequency_cm-1": 474, "symmetry": "T2g", "relative_intensity": null, "raman_active": true, "kinetic_energy": "C 87%", "motion": "turns CN groups"}, {"frequency_cm-1": 547, "symmetry": "T1u", "relative_intensity": 0, "raman_active": false, "kinetic_energy": "Fe 45%, C 43%"}, {"frequency_cm-1": 2170, "symmetry": "T1u", "relative_intensity": 49, "raman_active": false, "kinetic_energy": "C 55%, N 45%", "motion": "stretches C–N"}, {"frequency_cm-1": 2177, "symmetry": "Eg", "relative_intensity": null, "raman_active": true, "kinetic_energy": "C 56%, N 44%", "motion": "stretches C–N"}, {"frequency_cm-1": 2195, "symmetry": "A1g", "relative_intensity": null, "raman_active": true, "kinetic_energy": "C 56%, N 44%", "motion": "stretches C–N"}]}, "ground_state": {"method": "r²SCAN", "program": "dft", "energy_above_hull_meV_per_atom": 117, "magnetic_order": "ferromagnetic", "kind_of_order_is_decided_in_this_method": false}, "notes_on_the_results": {"notes": ["By symmetry, the optical modes are 2A1g + 2Eg + 3T2g, seen in Raman spectra alone; 6T1u, seen in infrared spectra alone; and 2T1g + 2T2u, seen in neither.", "The Born charges, as means over directions and each element's atoms, are 1.28 for Cs, 1.50 for Li, −0.05 for Fe, 0.16 for C and −0.83 for N. A flat surface's strongest phonon polariton, at which the permittivity is −1, lies at 342 cm⁻¹.", "The polar mode at 41 cm⁻¹ is so soft that a small error in the forces would move it far.", "The lowest vibration at Γ, at 33i cm⁻¹, is too near zero to tell whether the crystal would distort.", "The remaining notes are on the crystal's structure and ground state.", "Learned potentials relaxed some other structures of this formula and put them higher, and DFT didn't calculate them, so one may still be lower.", "The magnetic order is undecided, since the lowest states are too close to rank with confidence.", "The gap depends on the order: in r²SCAN and on the same k-points, another state, with opposed spins and no net moment, has a gap that is 0.13 eV wider.", "A distortion to a lower symmetry strains the crystal by up to 1.3% and shifts atoms by up to 0.03 Å, which is averaged out in the structure that is given.", "Without a U, the gap in r²SCAN of a compound with moments on an open d shell can be several times too narrow."]}, "run_times": {"this_property": ["r²SCAN finite-difference Γ-point phonons with their ground state, 2 runs (16 atoms, spin-polarised): 4.8 min (108 k-points) and 13 min (7×7×7 k-mesh) on 16 vCPUs (Intel Xeon).", "r²SCAN single point with Berry-phase polarisation (16 atoms, 5×5×5 k-mesh, spin-polarised): 45 s on 4 vCPUs (Intel Xeon).", "r²SCAN single point with Berry-phase polarisation, 12 runs (16 atoms, 5×5×5 k-mesh, spin-polarised): 24 to 45 s each on 16 vCPUs (Intel Xeon), summing to 6.7 min.", "HSE06 single point (16 atoms, 3×3×3 k-mesh, spin-polarised): 30 s on 16 vCPUs (Intel Xeon).", "HSE06 DFPT permittivity and Born charges with their ground state (16 atoms, 3×3×3 k-mesh, further k-points of its own for the field's response, spin-polarised): 5.2 min on 32 vCPUs (Intel Xeon).", "Together these used 9.4 vCPU-hours."]}}